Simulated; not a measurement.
{"formula": "UPu2HfN4", "space_group": "P2/m", "property": "relaxed structure and formation energy", "method": {"name": "r²SCAN", "program": "dft", "known_error": "On compounds of Pa to Cm in our tests, with or without rVV10, it missed over 50 measured formation enthalpies by 0.07 to 0.08 eV per atom and 147 volumes by 2.2% on average."}, "notes": ["A learned potential took the relaxation's first steps, and DFT finished it. No distortion of lower symmetry was looked for, except any that an order of spins or orbitals brings, so the crystal may be unstable against one.", "The values with spin–orbit coupling rest on a further run, with no atom moved and the spins started along c. All the others leave it out. With Pa to Cm we haven't tested the coupling's effect on the formation energy against measurement, and it can differ much between functionals and between programs.", "The hull is built from a list of measured and predicted phases of these elements, in the same method. Most of those were relaxed by a learned potential and then loosely by DFT, which in a few left the potential's cell as it was.", "In our tests the cohesive energies of 22 transition metals missed by 0.4 eV per atom on average, and a compound carries its elements' errors in proportion.", "In our tests the cohesive energies of Th to Cm missed by up to 1 eV per atom.", "The density takes Pu's mass number as 244.", "The states at the Fermi level are averaged over about 0.1 eV.", "A label such as Pu1 counts that element's sites, in the structure's order.", "Our list of phases has no other structure of this formula, so none was compared.", "A partly filled 5f shell has several states in r²SCAN, and a calculation can end in one that is up to 0.1 eV per atom above the lowest, with another gap and another ranking of the magnetic orders. In our tests, r²SCAN's volumes for metals with moments on uranium, plutonium or americium ran from 6% too small to 15% too large. In our tests against measurement, r²SCAN bound U₂N₃ too strongly, by 0.12 to 0.15 eV per atom, though it had UN's formation energy right.", "The moments on uranium and plutonium are the spins alone, without the orbital moment, which opposes the spin and is usually as large or larger. The real moments on uranium and plutonium, and their order, may be quite different, and in many such metals they vanish. With five 5f electrons plutonium's real moment is about 1 μB at most, and with six it is zero, so a larger spin here doesn't mean a larger real moment.", "Uranium and plutonium have no stable isotopes, so this crystal is radioactive.", "r²SCAN can give a metal moments that are too large, or that the real one lacks, and can choose the wrong order."], "caution": "Some of these results are doubtful; see the notes after them.", "structure": {"cell": {"a": 5.86, "b": 3.368, "c": 6.023, "beta": 108.13}, "sites": [["U", "1a", 0, 0, 0], ["Pu", "1f", 0, 0.5, 0.5], ["Pu", "1g", 0.5, 0, 0.5], ["Hf", "1e", 0.5, 0.5, 0], ["N", "2m", 0.2698, 0, 0.79], ["N", "2n", 0.2521, 0.5, 0.2168]], "relaxed_in": "r²SCAN", "before_relaxation": {"source": "a calculated one from the Alexandria database", "space_group": "P2/m", "cell": {"a": 5.861, "b": 3.387, "c": 5.91, "beta": 109.04}, "sites": [["U", "1a", 0, 0, 0], ["Pu", "1f", 0, 0.5, 0.5], ["Pu", "1g", 0.5, 0, 0.5], ["Hf", "1e", 0.5, 0.5, 0], ["N", "2m", 0.2635, 0, 0.78], ["N", "2n", 0.2518, 0.5, 0.224]]}}, "values": {"formation_energy_eV_per_atom": -1.711, "energy_above_hull_meV_per_atom": 4, "cohesive_energy_eV_per_atom": 6.39, "band_gap_eV": 0.0, "states_at_fermi_level_per_eV_per_atom": 0.57, "unenhanced_sommerfeld_coefficient_mJ_per_K2_per_mol_of_atoms": 1.35, "density_g_per_cm3": 14.12, "volume_Å3_per_atom": 14.12, "magnetic_order": "ferrimagnetic", "kind_of_order_is_decided_in_this_method": true, "net_moment_μB_per_formula_unit": 9.64, "formation_energy_with_spin_orbit_eV_per_atom": -1.729, "band_gap_with_spin_orbit_eV": 0.0, "dimensions_of_bonding": 3, "is_polar": false, "nearest_neighbours_Å": {"Hf–N": 2.24, "U–N": 2.31, "Pu–N": 2.51}, "neighbours": {"U": "6 N (2 at 2.31 and 4 at 2.35 Å), 2 U at 3.37 Å, 4 Hf at 3.38 Å and 6 Pu (4 at 3.45 and 2 at 3.49 Å) [UN₆ octahedron, angles 83 to 97°]", "Pu1": "6 N at 2.58 Å, 6 Pu (2 at 3.37 and 4 at 3.38 Å), 4 U at 3.45 Å and 2 Hf at 3.49 Å [PuN₆ octahedron, angles 81 to 99°]", "Pu2": "6 N (4 at 2.51 and 2 at 2.52 Å), 6 Pu (2 at 3.37 and 4 at 3.38 Å), 4 Hf at 3.45 Å and 2 U at 3.49 Å [PuN₆ octahedron, angles 81 to 99°]", "Hf": "6 N (2 at 2.24 and 4 at 2.28 Å), 2 Hf at 3.37 Å, 4 U at 3.38 Å and 6 Pu (4 at 3.45 and 2 at 3.49 Å) [HfN₆ octahedron, angles 85 to 95°]", "N1": "2 Hf at 2.28 Å, 1 U at 2.31 Å and 3 Pu (1 at 2.52 and 2 at 2.58 Å)", "N2": "1 Hf at 2.24 Å, 2 U at 2.35 Å and 3 Pu (2 at 2.51 and 1 at 2.58 Å)"}, "lowest_mixture_of_other_formulas": [{"formula": "PuHfN2", "space_group": "R-3m", "share_of_atoms": 0.5, "formation_energy_eV_per_atom": -1.859, "structure_is_by_analogy": true}, {"formula": "UPuN2", "space_group": "R-3m", "share_of_atoms": 0.5, "formation_energy_eV_per_atom": -1.571, "structure_is_from": "the Materials Project"}], "energy_above_that_mixture_meV_per_atom": 4}, "notes_on_the_results": {"notes": ["Through its 6 N, U shares edges with 2 U, 6 Pu and 4 Hf, and corners with 6 Pu. Through its 6 N, Pu1 shares edges with 4 U, 6 Pu and 2 Hf, and corners with 6 Hf. Through its 6 N, Pu2 shares edges with 2 U, 6 Pu and 4 Hf, and corners with 6 U. Through its 6 N, Hf shares edges with 4 U, 6 Pu and 2 Hf, and corners with 6 Pu.", "The formation energy is relative to α-U, distorted δ-Pu (not its usual form, antiferromagnetic in r²SCAN, unlike the real metal), hcp Hf and N₂ molecules.", "DFT can miss strong correlation in the 5f bands of uranium and plutonium, so the real states at the Fermi level may be quite different."]}, "run_times": {"relaxation_and_ground_state": ["The learned potential PET-OMat, first guess at the structure, which DFT may not use (8 atoms): 7 s on 4 vCPUs (AMD EPYC).", "r²SCAN single point (8 atoms, 80 k-points, spin-polarised): 54 s on 4 vCPUs (AMD EPYC).", "r²SCAN single point, 20 runs (spin-polarised): from 25 s (8 atoms, 420 k-points, light settings) to 9.1 min (16 atoms, 384 k-points) on 16 vCPUs (Intel Xeon), summing to 41 min.", "r²SCAN relaxation, 4 runs (spin-polarised): from 4.7 min (8 atoms, 336 k-points, 9 steps) to 9.8 min (16 atoms, 180 k-points, 9 steps) on 16 vCPUs (Intel Xeon), summing to 30 min.", "r²SCAN single point with band energies, 3 runs (8 atoms, 768 k-points, spin-polarised): from 61 s (bands at 11 k-points) to 2.4 min (bands at 514 k-points) on 16 vCPUs (Intel Xeon), summing to 5.5 min.", "r²SCAN single point with density of states (8 atoms, 180 k-points, 1,440-point k-mesh for the density of states, spin-polarised): 59 s on 16 vCPUs (Intel Xeon).", "r²SCAN+SOC single point with density of states (8 atoms, 180 k-points, 1,440-point k-mesh for the density of states): 5.0 min on 16 vCPUs (Intel Xeon).", "Together these used 22 vCPU-hours."]}}